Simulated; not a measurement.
{"formula": "AgGeF5", "space_group": "C2/c", "property": "band gap", "method": {"name": "HSE06, without phonons or spin–orbit coupling, but for the values that name the coupling", "program": "dft"}, "notes": ["Coordinates of k are in the reciprocal axes of the conventional cell."], "caution": "The crystal's structure or ground state is in some doubt; see the notes after the results.", "values": {"band_gap_eV": 4.12, "gap_type": "indirect, but nearly direct", "valence_top_at": "zone-boundary point k = (0.5, 0.5, 0)", "conduction_bottom_at": "Γ", "least_direct_gap_eV": 4.14, "least_direct_gap_at": "Γ", "band_gap_with_spin_orbit_eV": 4.03}, "structure": {"cell": {"a": 8.725, "b": 6.574, "c": 7.499, "beta": 112.76}, "sites": [["Ag", "4e", 0, 0.478, 0.25], ["Ge", "4a", 0, 0, 0], ["F", "4e", 0, 0.05, 0.25], ["F", "8f", 0.0641, 0.2564, 0.9979], ["F", "8f", 0.2082, 0.0794, 0.6059]], "relaxed_in": "r²SCAN", "starting_structure": "a calculated one from the Alexandria database"}, "ground_state": {"method": "r²SCAN", "program": "dft", "energy_above_hull_meV_per_atom": 18, "band_gap_eV": 2.57, "magnetic_order": "none"}, "notes_on_the_results": {"notes": ["The gap with spin–orbit coupling is HSE06's, less the 0.09 eV that the coupling takes from the gap in r²SCAN on this structure.", "The remaining notes are on the crystal's structure and ground state.", "The crystal lies 18 meV per atom above another structure of this formula, one from Alexandria in space group C2/c too but with its atoms arranged differently."], "on_the_method": {"known_error": "In our tests on ten ionic halides to which it gave 4 to 6 eV, HSE06 was 1.1 to 2.6 eV narrower than the measured band gap."}}, "run_times": {"this_property": ["HSE06 single point with band energies (14 atoms, 48 k-points, bands at 4 k-points): 19 s on 16 vCPUs (AMD EPYC).", "r²SCAN+SOC single point with band energies (14 atoms, 48 k-points, with a search for the band edges over many further k-points): 11 s on 16 vCPUs (AMD EPYC).", "Together these used 8.0 vCPU-minutes.", "Of these, the runs added for a study of the band edges with spin–orbit coupling (methods run: r²SCAN+SOC) used 2.9 vCPU-minutes.", "A calculation may also rest on runs that weren't added for it."]}}